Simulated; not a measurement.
{"formula": "KNa2Ag2Br5", "space_group": "C2/m", "property": "refractive index and optical absorption", "method": {"name": "r²SCAN+rVV10 by independent particles, moved to HSE06's gap, without excitons, local fields, phonons or spin–orbit coupling", "program": "dft", "known_error": "In our tests on 54 crystals with direct gaps over 1.2 eV, it missed the refractive index measured below the gap by 3% on average, while Abbe numbers were about a quarter too high, and absorption near the edge was often only half the measured."}, "notes": ["The onsets share the error of HSE06's gap. In our tests on 80 compounds of Cu or Ag, HSE06 missed the measured gap by 0.35 eV on average, and was usually too narrow.", "The remaining notes are on the crystal's structure and ground state.", "r²SCAN+rVV10 puts Cu's and Ag's filled d levels too high, so such a compound's gap is typically 1 to 2 eV too narrow, and can close."], "values": {"refractive_index_at_long_wavelengths": 1.86, "electronic_permittivity": 3.45, "refractive_index_at_589_nm": 1.9, "refractive_index_at_589_nm_by_polarisation": {"at 7° from a": 1.88, "along b": 1.91, "nearly perpendicular to the ab plane": 1.91}, "birefringence_at_long_wavelengths": 0.022, "birefringence_at_589_nm": 0.025, "abbe_number": 29, "onset_of_direct_absorption_at_1_per_μm_eV": 4.29, "onset_above_band_gap_eV": 0.69, "onset_of_direct_absorption_at_10_per_μm_eV": 5.1, "direct_absorption_at_589_nm_per_μm": 0, "efficiency_of_an_ideal_solar_cell_0.5_μm_thick_by_direct_absorption_percent": 0.0}, "structure": {"cell": {"a": 13.799, "b": 4.195, "c": 10.4, "beta": 119.04}, "sites": [["K", "2a", 0, 0, 0], ["Na", "4i", 0.4052, 0, 0.6006], ["Ag", "4i", 0.203, 0, 0.7921], ["Br", "2c", 0, 0, 0.5], ["Br", "4i", 0.2078, 0, 0.3124], ["Br", "4i", 0.3857, 0, 0.1119]], "relaxed_in": "r²SCAN+rVV10", "starting_structure": "a calculated one, made by putting other elements into a structure from the Materials Project or the Crystallography Open Database and relaxing it with the learned potential PET-OMat"}, "ground_state": {"method": "r²SCAN+rVV10", "program": "dft", "energy_above_hull_meV_per_atom": 26, "magnetic_order": "none"}, "notes_on_the_results": {"notes": ["Every transition is moved up by 0.81 eV, which makes the least direct gap 3.69 eV, as in HSE06. The band gap in HSE06 is 3.60 eV, and without phonons nothing is absorbed between the two.", "The transition across r²SCAN+rVV10's least direct gap, at Γ, is forbidden or nearly so: its Kane energy 2|p|²/m is under 0.01 eV. The first transition at that point whose mean Kane energy is 1 eV or more lies 1.08 eV higher.", "Direct absorption that is under 1 per μm, but can still matter in a thick piece, begins at the least direct gap of 3.69 eV.", "Some polarisation reaches 1 per μm at 4.18 eV, and at 4.43 eV all of them do, a spread of 0.25 eV. The first polarisation lies nearly perpendicular to the bc plane and the last at 21° from c, 77° apart.", "Up to 11 eV, the mean ε₂, smoothed by 0.1 eV, has peaks of 4.6 at 6.7 eV, 4.1 at 8.3 eV and 4.6 at 10.2 eV."]}, "run_times": {"this_property": ["HSE06 single point with band energies (10 atoms, 36 k-points, bands at 5 k-points): 16 s on 16 vCPUs (Intel Xeon).", "r²SCAN+rVV10 single point with independent-particle optics (10 atoms, 81 k-points, 98 bands, k·p interpolation between the k-points): 56 s on 4 vCPUs (Intel Xeon).", "r²SCAN+rVV10 single point with independent-particle optics (10 atoms, 81 k-points, 1 k-point for the optics, 22 empty bands): 24 s on 4 vCPUs (Intel Xeon).", "Together these used 9.6 vCPU-minutes."]}}